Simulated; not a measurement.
{"formula": "CaHgI4", "space_group": "P2/m", "property": "relaxed structure and formation energy", "method": {"name": "r²SCAN+rVV10", "program": "our DFT code", "known_error": "On layered crystals in our tests, it missed measured formation enthalpies by 0.08 eV per atom and volumes by 1.9% on average. Its competing phases and elements may have used any of our builds. Put on one zero, their energies agreed within 0.13 meV per atom in nine of ten, but about one magnetic run in fifty ended in another state."}, "notes": ["The values with spin–orbit coupling rest on a further run, with no atom moved. All the others leave it out. In our tests on six compounds, our DFT code and VASP differed by 0.01 eV per atom on average in the coupling's effect on the formation energy.", "The hull is built from a list of measured and predicted phases of these elements, in the same method. Most of those were relaxed by a learned potential and then loosely by DFT, which in a few left the potential's cell as it was.", "A label such as I1 counts that element's sites, in the structure's order.", "The formation energy is relative to fcc Ca, solid Hg and solid I₂.", "Our list of phases has no other structure of this formula, so none was compared.", "The gap of a halide in r²SCAN+rVV10 is typically 25 to 35% too narrow, by our tests.", "With spin–orbit coupling a gap in r²SCAN+rVV10 is usually too narrow, so it needn't be nearer the real one than the gap without."], "values": {"formation_energy_eV_per_atom": -1.056, "energy_above_hull_meV_per_atom": 35, "cohesive_energy_eV_per_atom": 2.52, "band_gap_eV": 1.54, "gap_is_direct": false, "least_direct_gap_eV": 1.83, "density_g_per_cm3": 5.43, "volume_Å3_per_atom": 38.17, "magnetic_order": "none", "formation_energy_with_spin_orbit_eV_per_atom": -1.042, "band_gap_with_spin_orbit_eV": 1.35, "least_direct_gap_with_spin_orbit_eV": 1.64, "dimensions_of_bonding": 2, "is_polar": false, "nearest_neighbours_Å": {"Hg–I": 3.02, "Ca–I": 3.1}, "neighbours": {"Ca": "6 I (4 at 3.10 and 2 at 3.14 Å) [CaI₆ octahedron]", "Hg": "6 I (4 at 3.02 and 2 at 3.11 Å) [HgI₆ octahedron]", "I1": "2 Hg at 3.02 Å and 1 Ca at 3.14 Å", "I2": "2 Ca at 3.10 Å and 1 Hg at 3.11 Å"}, "lowest_mixture_of_other_formulas": [{"formula": "CaI2", "space_group": "P-3m1", "share_of_atoms": 0.5, "formation_energy_eV_per_atom": -1.849, "structure_is_from": "the Materials Project"}, {"formula": "HgI2", "space_group": "Cmc2_1", "share_of_atoms": 0.5, "formation_energy_eV_per_atom": -0.332, "structure_is_from": "the Materials Project"}], "energy_above_that_mixture_meV_per_atom": 35}, "structure": {"cell": {"a": 6.954, "b": 4.346, "c": 7.579, "beta": 90.94}, "sites": [["Ca", "1a", 0, 0, 0], ["Hg", "1f", 0, 0.5, 0.5], ["I", "2m", 0.2494, 0, 0.6585], ["I", "2n", 0.2618, 0.5, 0.1709]], "relaxed_in": "r²SCAN+rVV10", "before_relaxation": {"source": "a calculated one from the Alexandria database", "space_group": "P2/m", "cell": {"a": 7.621, "b": 4.421, "c": 7.727, "beta": 94.74}, "sites": [["Ca", "1a", 0, 0, 0], ["Hg", "1f", 0, 0.5, 0.5], ["I", "2m", 0.23, 0, 0.6746], ["I", "2n", 0.2381, 0.5, 0.1861]]}}, "notes_on_the_results": {"notes": ["DFT reaches this structure both by itself and after a learned potential has taken the relaxation's first steps. No distortion of lower symmetry was looked for, except any that an order of spins or orbitals brings, so the crystal may be unstable against one.", "Through its 6 I, Ca shares edges with 2 Ca and 4 Hg. Through its 6 I, Hg shares edges with 4 Ca and 2 Hg.", "The strongest bonds, judged by their lengths, form layers, and the shortest contact between those is I–I at 4.22 Å.", "No moments survive from a start with parallel spins.", "The band gap is indirect, from the zone-boundary point k = (0, 0, 0.5) to the zone-boundary point k = (0.5, 0.5, −0.5). The least direct gap lies at a point near k = (0.17, 0.5, −0.5). Here k is in the reciprocal axes of the conventional cell."]}, "run_times": {"relaxation_and_ground_state": ["The learned potential PET-MAD, first guess at the structure, which DFT may not use (6 atoms): 17 s on 4 vCPUs (AMD EPYC).", "Our DFT code, r²SCAN+rVV10 single point, 3 runs (6 atoms): from 8 s (24 k-points) to 21 s (48 k-points, spin-polarised) on 4 vCPUs (Intel Xeon), summing to 49 s.", "Our DFT code, r²SCAN+rVV10 relaxation, 3 runs (6 atoms): from 10 s (24 k-points, 2 steps) to 37 s (48 k-points, 8 steps) on 4 vCPUs (Intel Xeon), summing to 66 s.", "Our DFT code, r²SCAN+rVV10 relaxation (6 atoms, 168 k-points, 3 steps): 13 s on 16 vCPUs (Intel Xeon).", "Our DFT code, r²SCAN+rVV10 single point with band energies, 3 runs (6 atoms, 48 k-points): from 15 s (bands at 10 k-points) to 31 s (bands at 95 k-points) on 4 vCPUs (Intel Xeon), summing to 67 s.", "Our DFT code, r²SCAN+rVV10+SOC single point with band energies, 2 runs (6 atoms, 24 k-points): 9 s (bands at 13 k-points) and 12 s (with a search for the band edges over many further k-points) on 16 vCPUs (Intel Xeon).", "Together these used 22 vCPU-minutes."]}}